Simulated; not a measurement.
{"formula": "CsCr3S5", "space_group": "C2/m", "property": "orbital make-up of the electronic states", "method": {"name": "r²SCAN, with Löwdin's projections of the states", "program": "our DFT code", "known_error": "In our tests on 61 crystals, our DFT code and VASP agreed within 0.05 eV on a centre and 1 point on a share nine times in ten, but another choice of orbitals often changes a share by 10 to 60% of itself, and typically moves a centre by 0.1 eV, or by 0.3 for an early metal's d and 0.7 for a metal's p."}, "notes": ["Our DFT code projects the states on free atoms' orbitals, made orthogonal by Löwdin's method, and our own script averages over energy, so counts and shares are approximate.", "A shell's centre is the mean energy of the middle 80% of its filled states, over all its element's atoms, and its marks are the means around their 10% and 90% points. Its count includes its share of the bonds, so a formally empty shell has one too.", "Energies are from the valence-band top, and states are counted down to −17 eV. A shell may have gaps between its marks, so its centre is a mean and needn't be a level. Weight in a distant band can pull a mark far out, and the centre too.", "The shares of the highest filled and the lowest empty state are means over any states that are degenerate with them. Those within 0.3 eV can differ, since a flatter band nearby can outweigh that state.", "The rest of the states lies in shells that aren't named, such as most elements' outer s, or in no orbital, as between the atoms. Most metals' empty p shells aren't projected on, so their neighbours' counts and shares take in part of that weight.", "The empty d shell of Cs isn't projected on, so the other atoms' shares take in part of that weight.", "These states are calculated without spin–orbit coupling, which would split Cs 5p.", "The remaining notes are on the crystal's structure and ground state.", "r²SCAN can choose the wrong magnetic order, or give one to a crystal that really has none."], "caution": "The crystal's structure or ground state is in some doubt; see the notes after the results.", "structure": {"cell": {"a": 19.909, "b": 3.558, "c": 12.259, "beta": 122.92}, "sites": [["Cs", "4i", 0.2465, 0, 0.3405], ["Cr", "2a", 0, 0, 0], ["Cr", "2c", 0, 0, 0.5], ["Cr", "4i", 0.336, 0, 0.1098], ["Cr", "4i", 0.4902, 0, 0.7369], ["S", "4i", 0.0783, 0, 0.8988], ["S", "4i", 0.0841, 0, 0.4098], ["S", "4i", 0.2409, 0, 0.8841], ["S", "4i", 0.4241, 0, 0.8496], ["S", "4i", 0.4256, 0, 0.349]], "relaxed_in": "r²SCAN", "starting_structure": "a calculated one from the Open Quantum Materials Database"}, "values": {"filled_shells": {"Cs 5p": {"electrons_per_atom": 5.9, "centre_eV": -8.59, "lower_mark_eV": -9.5, "upper_mark_eV": -7.8}, "Cr 3d": {"electrons_per_atom": 4.7, "centre_eV": -2.21, "lower_mark_eV": -5.3, "upper_mark_eV": -0.7}, "S 3p": {"electrons_per_atom": 4.8, "centre_eV": -2.89, "lower_mark_eV": -4.9, "upper_mark_eV": -0.8}}, "shares_within_0.3_eV_of_the_valence_band_top_percent": {"S 3p": 63, "Cr 3d": 33, "the rest": 4}, "shares_within_0.3_eV_of_the_conduction_band_bottom_percent": {"Cr 3d": 68, "S 3p": 23, "the rest": 9}, "shares_of_the_highest_filled_state_percent": {"S 3p": 60, "Cr 3d": 36, "the rest": 4}, "shares_of_the_lowest_empty_state_percent": {"Cr 3d": 71, "S 3p": 20, "the rest": 9}, "other_spins_edge_below_the_valence_band_top_eV": 0.23, "other_spins_edge_above_the_conduction_band_bottom_eV": 0.06, "top_and_bottom_have_opposite_spins": true}, "ground_state": {"method": "r²SCAN", "program": "our DFT code", "energy_above_hull_meV_per_atom": 0, "magnetic_order": "ferrimagnetic"}, "notes_on_the_results": {"notes": ["The highest energy at which Cs 5p holds most of the states is −7.55 eV, and the next band begins 1.70 eV above that.", "The remaining notes are on the crystal's structure and ground state.", "Without a U, the gap in r²SCAN of a compound with moments on an open d shell can be several times too narrow."]}, "run_times": {"this_property": ["Our DFT code, r²SCAN single point with density of states (18 atoms, 8×8×8 k-mesh, 16×16×16 k-mesh for the density of states, spin-polarised): 12 min on 16 vCPUs (Intel Xeon)."]}}